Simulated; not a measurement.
{"formula": "CaMgB14", "space_group": "Imma", "property": "point defect", "of": {"defect": "interstitial H"}, "method": {"name": "r²SCAN supercell at one k-point, searched from several starting structures in PBEsol, corrected for its size, and set against HSE06's band edges", "program": "VASP 6.6.1, with our DFT code for the band edges and the permittivity, and pydefect 0.10.1 for the correction", "known_error": "Hydrogen's levels were 0.07 eV from measured ones on average in eight semiconductors; formation energies were 0.5 eV off for Schottky and Frenkel pairs, nearly all in halides, and a like calculation of neutral oxygen vacancies was 0.8 eV off."}, "notes": ["Charges from +1 to −1 were calculated, in a supercell of 128 atoms whose images lie 10.2 Å apart. There, at one mean-value k-point, away from Γ, VASP relaxed twelve defect structures with PBEsol, and then, with r²SCAN, the best at each charge that the defect held. A relaxation stops, often at its first step in the second functional, once it is predicted to gain under 4 meV more in the first or 8 meV in the second, and that gain is counted. One that runs out of steps may have up to 50 meV left. The size correction (after Kumagai and Oba) uses a static permittivity of 11.5 to 12.6 by axis.", "Only its likeliest places were calculated, so a lower one may have been missed. Only the nearest neighbours are listed, so longer bonds may be left out.", "The remaining notes are on the crystal's structure and ground state.", "The gap in r²SCAN is typically 20 to 30% too narrow, by our tests."], "caution": "Some of these results are doubtful; see the notes after them.", "structure": {"cell": {"a": 5.929, "b": 10.632, "c": 8.256}, "sites": [["Ca", "4e", 0, 0.25, 0.6395], ["Mg", "4c", 0.25, 0.25, 0.25], ["B", "8h", 0, 0.0829, 0.1716], ["B", "8h", 0, 0.1374, 0.3763], ["B", "8h", 0, 0.1654, 0.973], ["B", "16j", 0.158, 0.0599, 0.8392], ["B", "16j", 0.2482, 0.0772, 0.0455]], "relaxed_in": "r²SCAN", "starting_structure": "a calculated one from the Alexandria database"}, "values": {"host_band_gap_eV": 1.77, "stable_charges": [1, 0], "transition_levels": [{"charges": "+1/0", "above_valence_band_eV": 1.74, "below_conduction_band_eV": 0.03, "kind": "shallow donor"}], "formation_energy_with_fermi_level_at_valence_band_top_eV": {"+1": -0.31, "0": 1.43}, "formation_energy_with_fermi_level_in_mid_gap_eV": 0.58, "growth_for_these_energies": {"favours_the_defect": "most", "chemical_potentials_from_elements_at_0_K_eV": {"H": -0.71}, "in_equilibrium_with": ["H₂ gas at 1000 K and 1 bar"]}}, "ground_state": {"method": "r²SCAN", "program": "our DFT code", "energy_above_hull_meV_per_atom": 22, "magnetic_order": "none"}, "notes_on_the_results": {"notes": ["Aligned by the mean electrostatic potential, HSE06's valence-band top lies 0.38 eV below r²SCAN's, and its conduction-band bottom 0.10 eV above r²SCAN's, whose gap is 1.29 eV with the supercell's settings. Unless it is said below, a deep level stays put while those edges move, so its depth changes by that edge's shift.", "The level (+1/0) is shallow: no deeper state of its electron was found by a search that began in PBEsol, and a hydrogen-like model with a calculated band mass of 0.34 free-electron masses binds it by roughly 0.032 eV.", "At a charge of +1, it has 2 B at 1.38 Å.", "With the Fermi level at the valence-band top, the formation energy is 4.63 eV at a charge of −1. By these runs that charge is never stable, and in a larger cell the defect may not keep it.", "H₂ is taken as no richer than at 1000 K and 1 bar, and all else is at 0 K. With the Fermi level less than 0.31 eV above the valence-band top its energy is below zero, so it would form until it had pushed the Fermi level back."]}, "run_times": {"this_property": ["Our DFT code, r²SCAN single point (32 atoms, 45 k-points): 6 s on 4 vCPUs (AMD EPYC).", "Our DFT code, HSE06 single point with band energies (32 atoms, 75 k-points, bands at 5 k-points): 2.4 min on 16 vCPUs (AMD EPYC).", "Our DFT code, r²SCAN single point with band energies (32 atoms, 75 k-points, bands at 4 k-points): 9 s on 4 vCPUs (AMD EPYC).", "Our DFT code, r²SCAN DFPT Γ-point phonons, permittivity and Born charges with their ground state (32 atoms, 72 k-points, further k-points of its own for the field's response): 73 s on 16 vCPUs (AMD EPYC).", "pydefect, finite-size charge corrections, 12 runs: 2 to 4 s each on 4 vCPUs (AMD EPYC), summing to 36 s.", "Its runs, timed or not, include those on the perfect crystal, and any on an element, but not those behind its hull of competing phases."]}}